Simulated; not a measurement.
{"material": "amorphous Si₈₀Ba₂₀ oxide", "family": "silicate glasses and oxynitrides", "design": {"base": "Si", "second": "Ba", "second_percent": 20, "third": null, "third_percent": 0, "fourth": null, "fourth_percent": 0, "nitrogen": 0}, "nominal_atomic_percent": {"Ba": 7.14, "O": 64.29, "Si": 28.57}, "method": "One cell of this glass, which learned potentials quenched from the melt and DFT then relaxed. One cell's values scatter about the glass's. Springs kept the hot anions from pairing. So fast a quench leaves more disorder than a real glass has, and the composition may really crystallise or unmix. VASP then calculated the cells in r²SCAN+rVV10 at one k-point, without spin. A cell counts as relaxed if no force is over 0.15 eV/Å. A learned potential proposes how the ions follow a strain or a field, and directions in which it slides are pinned. That can leave one cell's modulus a fifth too high. The moduli are Voigt's averages, an upper bound. Neighbours are counted within 1.32 times the cation's usual distance to its three nearest anions, and their means are over the cations. The mean bond length averages each kind of bond's median. The formation energy is from the elements' crystals and molecules, whose runs had their own cutoff and k-meshes, with no correction. The electrons' responses are plain r²SCAN's. The spectrum is of independent electrons on a finer mesh, with the empty bands raised by HSE06's shift. Tauc's line is fitted where α is 30,000 to 200,000 per cm, and no gap is given where it ends well below the cells' lowest transitions. The index is at 633 nm, from ε∞ in a finite field, with that spectrum's dispersion.", "check_against_measurements": {"summary": "Against measurements on dense films and bulk glasses of oxides and oxynitrides, this method's mean error, and its root-mean-square error in a change, were: density 1% low and 5% (45 cases); Young's modulus 18% low and 21% (29 cases); index 1% high and 3% (34 cases); dielectric constant κ 3% low and 37% (76 cases); Tauc gap 13% low and 23% (31 cases, and 1 with no value). Over amorphous materials of all sorts, they were 1% high and 2% for 50 bond lengths, and 1% high and 13% for 53 coordination numbers. No formation energy or thermal conductivity was compared.", "properties": {"density": {"bar": "met", "least_change_taken_as_resolved": "12%"}, "Young's modulus": {"bar": "missed, with an error in a change of 21% (23% among films), against a bar of 11% and 64% for predicting no change", "least_change_taken_as_resolved": "26%"}, "refractive index": {"bar": "missed, with an error in a change of 4.1% among films, against a bar of 3.5% and 19% for predicting no change", "least_change_taken_as_resolved": "7%"}, "dielectric constant κ": {"bar": "missed, with an error in a change of 37% (45% among films), against a bar of 15% and 90% for predicting no change", "least_change_taken_as_resolved": "57%"}, "Tauc gap": {"bar": "missed, with an error in a change of 23%, against a bar of 9% and 39% for predicting no change", "least_change_taken_as_resolved": "26%"}, "mean bond length": {"bar": "missed, with an error in a change of 2.7% among films, against a bar of 2% and 22% for predicting no change", "least_change_taken_as_resolved": "4%"}, "mean coordination number": {"bar": "missed, with an error in a change of 13% (15% among films), against a bar of 10% and 69% for predicting no change", "least_change_taken_as_resolved": "17%"}}}, "atoms_in_the_cell": {"Ba": 7, "O": 63, "Si": 28}, "density_g_per_cm3": 2.989, "youngs_modulus_gpa": 54.099, "mean_coordination": 4.629, "mean_bond_length_angstrom": 1.998, "formation_energy_ev_per_atom": -3.055, "static_dielectric_constant": 5.607, "refractive_index": 1.542, "tauc_gap_ev": 6.34, "bulk_modulus_gpa": 26.113, "shear_modulus_gpa": 23.425, "electronic_dielectric_constant": 2.344, "hse06_gap_between_levels_at_gamma_ev": 4.985, "failures": [], "structure_from_the_learned_potential": {"cubic_cell_side_angstrom": 11.573, "positions_angstrom": {"Ba": [[6.99, 8.644, 4.49], [7.216, 1.672, 11.538], [6.069, 6.528, 1.509], [2.818, 8.946, 3.181], [7.433, 6.612, 8.374], [10.228, 9.013, 1.599], [9.053, 2.573, 7.592]], "O": [[2.173, 3.982, 6.57], [7.754, 6.253, 3.545], [9.802, 2.296, 0.862], [7.316, 8.836, 1.847], [0.615, 3.403, 4.597], [1.564, 11.259, 7.096], [1.51, 0.762, 3.868], [10.848, 5.637, 4.376], [4.05, 0.002, 3.89], [2.311, 4.023, 9.586], [6.538, 10.902, 3.181], [4.591, 9.246, 5.55], [2.478, 1.621, 8.568], [10.483, 7.05, 6.591], [11.463, 9.438, 6.287], [6.24, 5.937, 5.667], [10.601, 0.862, 2.964], [8.347, 11.223, 1.13], [0.494, 9.539, 8.814], [0.523, 4.735, 2.234], [6.789, 4.176, 8.52], [3.864, 6.817, 6.257], [1.305, 7.295, 2.128], [10.947, 6.52, 0.536], [9.589, 10.535, 9.121], [11.541, 5.538, 9.751], [11.19, 10.302, 11.228], [8.11, 1.877, 2.792], [6.122, 0.35, 5.527], [1.053, 0.858, 1.269], [3.271, 11.147, 0.606], [3.261, 1.789, 2.188], [5.264, 11.029, 7.927], [4.806, 6.999, 3.681], [4.859, 8.405, 8.079], [6.432, 1.786, 7.749], [4.012, 4.726, 4.734], [2.377, 8.773, 7.075], [0.366, 2.068, 7.001], [7.073, 9.457, 8.993], [1.721, 5.404, 0.125], [11.046, 4.436, 6.708], [5.856, 10.927, 0.67], [9.19, 6.949, 10.048], [0.539, 10.214, 2.745], [3.327, 2.254, 4.962], [5.705, 1.883, 3.44], [6.564, 3.748, 1.709], [9.533, 8.672, 4.599], [9.514, 4.574, 11.132], [4.68, 2.781, 9.46], [8.695, 5.234, 5.953], [8.859, 8.916, 7.131], [0.2, 3.24, 10.893], [4.676, 3.497, 6.926], [4.363, 8.734, 1.052], [10.026, 3.45, 3.211], [7.176, 3.759, 4.424], [7.857, 11.335, 7.342], [4.654, 9.925, 10.22], [9.337, 2.287, 9.933], [0.089, 0.506, 9.122], [2.9, 1.971, 11.176]], "Si": [[4.489, 10.095, 0.279], [11.328, 4.318, 3.551], [0.501, 0.204, 2.685], [5.432, 9.709, 8.857], [7.103, 10.411, 1.65], [0.792, 6.08, 1.31], [2.607, 1.035, 0.884], [9.675, 2.061, 2.452], [1.129, 0.96, 7.978], [1.099, 9.711, 7.33], [10.122, 8.571, 6.037], [6.334, 0.313, 7.096], [4.703, 6.167, 5.02], [0.703, 3.457, 6.209], [8.406, 10.05, 8.204], [3.018, 1.274, 3.718], [3.076, 2.596, 9.71], [5.628, 0.377, 3.985], [10.245, 5.991, 10.71], [6.875, 2.945, 3.032], [3.554, 3.61, 5.786], [1.07, 4.569, 10.472], [5.627, 3.167, 8.177], [10.158, 3.073, 11.056], [7.498, 5.31, 4.767], [10.287, 5.643, 5.877], [11.151, 10.586, 9.715], [3.918, 8.399, 6.684]]}}, "structure_relaxed_by_dft": {"cubic_cell_side_angstrom": 11.525, "positions_angstrom": {"Ba": [[6.971, 8.625, 4.405], [7.19, 1.692, 11.524], [6.114, 6.452, 1.446], [2.858, 8.891, 3.098], [7.257, 6.535, 8.219], [10.266, 9.032, 1.638], [9.035, 2.519, 7.578]], "O": [[2.146, 4.096, 6.568], [7.736, 6.202, 3.491], [9.789, 2.317, 0.917], [7.373, 8.755, 1.763], [0.66, 3.5, 4.563], [1.592, 11.238, 7.057], [1.496, 0.864, 3.953], [10.759, 5.675, 4.36], [4.005, 11.512, 4.031], [2.392, 4.004, 9.599], [6.335, 10.789, 2.968], [4.543, 9.165, 5.455], [2.412, 1.582, 8.638], [10.466, 7.102, 6.58], [11.306, 9.542, 6.332], [6.188, 5.954, 5.602], [10.574, 0.84, 2.993], [8.362, 11.204, 1.167], [0.558, 9.523, 8.818], [0.372, 4.768, 2.165], [6.855, 4.023, 8.516], [3.771, 6.76, 6.138], [1.187, 7.326, 2.077], [10.835, 6.558, 0.414], [9.538, 10.291, 9.191], [11.501, 5.468, 9.633], [11.24, 10.372, 11.227], [8.077, 1.821, 2.851], [6.313, 11.495, 5.429], [1.134, 0.894, 1.349], [3.389, 11.124, 0.728], [3.328, 1.8, 2.312], [5.231, 10.98, 7.853], [4.794, 6.958, 3.57], [4.77, 8.342, 7.981], [6.284, 1.814, 7.355], [4.005, 4.681, 4.65], [2.291, 8.718, 6.947], [0.398, 2.117, 6.958], [6.961, 9.361, 8.968], [1.657, 5.405, 0.111], [10.965, 4.46, 6.679], [5.961, 10.758, 0.409], [9.095, 6.822, 9.821], [0.631, 10.204, 2.819], [3.344, 2.246, 5.125], [5.714, 1.822, 3.641], [6.494, 3.665, 1.8], [9.506, 8.663, 4.549], [9.501, 4.521, 11.054], [4.713, 2.644, 9.38], [8.629, 5.325, 5.961], [8.715, 8.911, 7.052], [0.226, 3.178, 10.799], [4.626, 3.744, 6.997], [4.397, 8.649, 0.974], [9.956, 3.41, 3.304], [7.183, 3.733, 4.49], [7.836, 11.36, 7.526], [4.467, 9.876, 10.093], [9.283, 2.191, 9.94], [11.474, 0.498, 8.968], [3.012, 1.98, 11.222]], "Si": [[4.5, 10.022, 0.209], [11.233, 4.353, 3.539], [0.551, 0.243, 2.754], [5.327, 9.645, 8.775], [7.111, 10.317, 1.53], [0.691, 6.105, 1.245], [2.696, 1.058, 0.986], [9.635, 2.036, 2.493], [1.096, 0.972, 7.933], [1.073, 9.707, 7.299], [10.037, 8.6, 6.018], [6.336, 0.252, 7.002], [4.66, 6.144, 4.919], [0.702, 3.522, 6.181], [8.332, 9.959, 8.242], [3.032, 1.301, 3.848], [3.11, 2.55, 9.721], [5.606, 0.262, 3.986], [10.177, 5.939, 10.55], [6.844, 2.881, 3.128], [3.535, 3.684, 5.82], [1.08, 4.532, 10.399], [5.618, 3.128, 8.094], [10.136, 3.014, 11.016], [7.467, 5.305, 4.746], [10.23, 5.697, 5.875], [11.11, 10.539, 9.697], [3.832, 8.334, 6.582]]}}, "run_times": ["melt and quench on the learned potential PET-MAD-S 1.6 (with VASP's single points, to correct its pressure), 6 runs (98 to 101 atoms): 6,038 to 6,612 s each on 4 vCPUs (AMD EPYC).", "r²SCAN+rVV10 relaxation in VASP, 6 runs (98 to 101 atoms): 926 to 2,435 s each on 16 vCPUs (AMD EPYC).", "r²SCAN response to a field in VASP, 4 runs (98 to 101 atoms): 1,697 to 3,031 s each on 16 vCPUs (AMD EPYC).", "r²SCAN+rVV10 force constants in VASP, 4 runs (98 to 101 atoms): 625 to 968 s each on 16 vCPUs (AMD EPYC).", "r²SCAN+rVV10 elastic constants in VASP, 6 runs (98 to 101 atoms): 688 to 2,501 s each on 16 vCPUs (AMD EPYC).", "HSE06 levels in VASP, 4 runs (98 to 101 atoms): 200 to 231 s each on 16 vCPUs (AMD EPYC, Intel Xeon).", "r²SCAN optical spectrum in VASP, 4 runs (98 to 101 atoms): 671 to 1,043 s each on 16 vCPUs (AMD EPYC)."]}